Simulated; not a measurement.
{"formula": "Mg3Rh2IrIn3", "space_group": "P-62m", "property": "orbital make-up of the electronic states", "method": {"name": "r²SCAN, with Löwdin's projections of the states", "program": "our DFT code", "known_error": "In our tests on 61 crystals, our DFT code and VASP agreed within 0.05 eV on a centre and 1 point on a share nine times in ten, but another choice of orbitals often changes a share by 10 to 60% of itself, and typically moves a centre by 0.1 eV, or by 0.3 for an early metal's d and 0.7 for a metal's p."}, "notes": ["Our DFT code projects the states on free atoms' orbitals, made orthogonal by Löwdin's method, and our own script averages over energy, so counts and shares are approximate.", "A shell's centre is the mean energy of the middle 80% of its filled states, over all its element's atoms, and its marks are the means around their 10% and 90% points. Its count includes its share of the bonds, so a formally empty shell has one too.", "Energies are from the Fermi level, and states are counted down to −12 eV, or −17 for In 5s and In 5p. A shell may have gaps between its marks, so its centre is a mean and needn't be a level. Weight in a distant band can pull a mark far out, and the centre too.", "Densities of states are of both spins, and are converged to about 5%, except beside narrow peaks and in dips. Those at the Fermi level are averaged over about 0.1 eV, so beside a steep edge they take in its tail.", "The rest of the states lies in shells that aren't named, such as most elements' outer s, or in no orbital, as between the atoms. Most metals' empty p shells aren't projected on, so their neighbours' counts and shares take in part of that weight.", "These states are calculated without spin–orbit coupling, which would split In 5p and Ir 5d."], "structure": {"cell": {"a": 7.589, "c": 3.15}, "sites": [["Mg", "3f", 0.279, 0, 0], ["Rh", "2c", "1/3", "2/3", 0], ["Ir", "1b", 0, 0, 0.5], ["In", "3g", 0.62, 0, 0.5]], "relaxed_in": "r²SCAN", "starting_structure": "a calculated one from the Alexandria database"}, "values": {"filled_shells": {"Rh 4d": {"electrons_per_atom": 8.6, "centre_eV": -2.14, "lower_mark_eV": -3.7, "upper_mark_eV": -1.0}, "Ir 5d": {"electrons_per_atom": 8.6, "centre_eV": -2.27, "lower_mark_eV": -3.8, "upper_mark_eV": -1.1}, "In 5s": {"electrons_per_atom": 1.2, "centre_eV": -6.16, "lower_mark_eV": -8.4, "upper_mark_eV": -2.2}, "In 5p": {"electrons_per_atom": 2.5, "centre_eV": -3.34, "lower_mark_eV": -6.6, "upper_mark_eV": -0.6}}, "states_at_the_fermi_level_per_eV_per_atom": 0.44, "mean_states_per_eV_per_atom_in_ranges_from_the_fermi_level": {"−1.5 to 0 eV": 0.63, "−0.3 to 0 eV": 0.46, "0 to 0.3 eV": 0.4, "0 to 1.5 eV": 0.32}, "shares_at_the_fermi_level_percent": {"In 5p": 38, "Rh 4d": 29, "Ir 5d": 8, "In 5s": 7, "the rest": 17}, "states_at_the_fermi_level_per_eV_per_atom_of_its_element": {"Rh 4d": 0.58, "Ir 5d": 0.33, "In 5s": 0.091, "In 5p": 0.51}}, "ground_state": {"method": "r²SCAN", "program": "our DFT code", "energy_above_hull_meV_per_atom": 75, "magnetic_order": "none"}, "notes_on_the_results": {"notes": ["Within 1.5 eV of the Fermi level the density of states, per eV and atom and averaged over about 0.1 eV, is highest (1.20) at −1.15 eV. Within 1.5 eV of the Fermi level it is lowest (0.13) at +1.45 eV."]}, "run_times": {"this_property": ["Our DFT code, r²SCAN single point with density of states (9 atoms, 396 k-points, 2,100-point k-mesh for the density of states): 22 s on 16 vCPUs (AMD EPYC)."]}}